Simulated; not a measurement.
{"material": "amorphous SiO₂/largely crystalline HfO₂ with an oxide layer of 50% Cs and 50% Tl", "family": "dipole layers between amorphous silica and largely crystalline hafnia", "design": {"dopant": "Tl", "codopant": "Cs", "share": 50}, "added_cations_1e14_per_cm2": {"Cs": 3.63, "Tl": 3.63}, "method": "Learned potentials made this structure. NEP89 quenched the two films, and PET-MAD relaxed them, and then, with every mass set to 25 u, melted the middle of the stack at 5000 K, held it at 3200 K for 4.5 ps, cooled it to 1400 K in 9 ps and then to 100 K, and relaxed it. r²SCAN at 500 eV (PAW, Γ point, dipole correction) then relaxed it for up to 12 steps, towards 0.12 eV/Å. Atoms tagged 0 stayed where the potentials put them, and those tagged 2 moved as one body. The undoped stacks' and crystalline oxides' values were calculated beforehand in the DFT code, with the same PAW files. A threshold shift is the vacuum step of a blank, which is the same stack with a layer of HfO₂, less this stack's.", "check_against_measurements": "This method missed its check: for six elements, differences between mean shifts were 0.32 V off, where 0.25 was allowed and predicting no change gives 0.44. That supports a large change's direction, and not its size. The other quantities are unchecked. No measured shift was compared for Cs. No measured shift was compared for Tl.", "limits": "There is no silicon channel, gate metal or fixed charge, and the layer was put at the interface by hand. The potentials have no explicit long-range electrostatics. PET-MAD's energies favour large dipoles more than r²SCAN's do, so it probably exaggerates differences between layers. The slab's free faces can set its gap. The melt's height is fixed by an assumed volume for each oxide, which the added thickness mostly repeats.", "note": "This is one small glass. Its step scatters from glass to glass by 0.6 to 1.2 V, depending on the layer, so only the mean of many is a prediction. A state's shares are as the DFT code divides it among the atoms, and another division would give other shares.", "zero_of_the_shifts": "The blank only adds HfO₂ to HfO₂, which should shift nothing, yet its vacuum step lies 0.26 ± 0.05 V from that of the stack with no layer, for an unknown cause. So the zero of these shifts is unsure by about that much, and those from the blank were mostly more negative than the measured ones.", "threshold_shift_of_all_cells_V": {"mean": -1.722, "standard_error": 0.103, "cells": 122, "mean_from_the_stack_with_no_layer": -1.457}, "r2SCAN": {"vacuum_step_hafnia_less_silica_eV": -1.28, "slab_gap_eV": 3.743, "highest_filled_state_shares": {"O": 0.93, "Si": 0.03, "Hf": 0.01, "Tl": 0.01, "Cs": 0.03}, "lowest_empty_state_shares": {"O": 0.3, "Si": 0.01, "Hf": 0.1, "Tl": 0.54, "Cs": 0.05}, "threshold_shift_V": 0.254, "largest_force_left_eV_per_angstrom": 0.403, "dopants": {"Cs": {"effective_coordination_number": 4.98, "oxygen_bond_angstrom": 3.127, "share_of_its_oxygens_on_Si": 0.63, "share_of_its_oxygens_on_Hf": 0.42}, "Tl": {"effective_coordination_number": 2.55, "oxygen_bond_angstrom": 2.491, "share_of_its_oxygens_on_Si": 0.58, "share_of_its_oxygens_on_Hf": 0.5}}, "Si_O_Si_bridges": 44, "oxygens_on_one_Si": 8, "O_O_bonds": 0}, "structure_from_the_learned_potentials": {"cell_angstrom": [10.5, 10.5, 30.0], "elements": "O Si O Si O O O O O O Si O Si O O O O Si O Si O O O Si O O Si O O O O Si Si Si O O Si O Si O O O O O O O Si Si Si O Si O Si Si O Si O O O O Si O Si Si O O O O O O Si O O Hf O O O O O O O Hf O O Hf O O Hf Hf Hf Hf O O O O O Hf O O O O O Hf O Hf Hf Hf O Hf O Hf Hf O O O Hf O Hf Hf O O O O Hf O O O O O O Hf O O Hf O O Hf O O Hf Hf O O O Tl Cs Cs Tl Cs O O Tl O O Cs Tl", "tags": "100011000101101101011011100110011111000111001110001001111000010000000100112112122211122211122211212112212121122112112112212212222112221121122211111111111111", "positions_angstrom": [[1.0, 3.013, 10.454], [8.499, 0.38, 6.53], [6.005, 5.307, 8.123], [9.253, 5.872, 7.066], [4.657, 4.132, 10.181], [6.232, 0.019, 11.993], [2.183, 1.842, 8.311], [8.112, 10.235, 7.974], [0.698, 2.908, 6.391], [6.399, 9.123, 9.75], [9.8, 2.844, 7.238], [0.255, 5.654, 10.121], [0.961, 1.742, 9.416], [5.594, 0.103, 7.504], [1.85, 9.131, 11.95], [5.676, 2.5, 11.979], [1.512, 9.627, 7.98], [6.187, 8.934, 11.417], [10.091, 1.973, 8.574], [9.645, 6.859, 9.866], [7.209, 3.863, 9.772], [7.318, 10.379, 5.518], [6.429, 1.158, 9.714], [0.302, 4.343, 11.092], [3.92, 0.911, 10.845], [7.854, 5.862, 6.233], [1.434, 7.113, 6.216], [2.793, 6.697, 11.999], [2.891, 8.19, 9.862], [1.994, 0.681, 5.951], [9.397, 4.352, 7.604], [3.084, 8.173, 11.434], [5.469, 1.141, 11.058], [0.392, 9.578, 11.219], [9.964, 10.021, 12.415], [3.942, 4.425, 12.694], [5.011, 2.874, 6.316], [5.503, 6.865, 6.015], [4.252, 7.87, 6.023], [8.328, 6.286, 10.641], [10.286, 8.28, 10.361], [0.826, 0.377, 10.285], [9.069, 6.907, 8.329], [4.816, 9.271, 5.307], [7.128, 8.081, 12.306], [1.236, 4.634, 12.388], [7.836, 4.785, 10.955], [2.5, 8.381, 8.372], [2.096, 2.129, 6.707], [8.59, 2.023, 6.508], [2.602, 5.39, 12.926], [5.71, 4.23, 5.734], [5.738, 3.947, 8.999], [0.029, 6.237, 17.444], [9.217, 4.047, 11.536], [5.177, 4.017, 11.74], [1.077, 4.939, 17.433], [1.685, 7.072, 7.836], [0.053, 6.23, 6.098], [9.991, 10.393, 6.224], [1.025, 9.971, 6.45], [6.558, 4.885, 12.01], [6.66, 10.376, 8.686], [6.28, 5.552, 6.522], [3.852, 8.416, 7.49], [5.303, 1.534, 5.434], [3.381, 3.003, 6.282], [5.571, 2.79, 7.86], [1.128, 8.597, 5.621], [4.583, 8.587, 11.769], [5.718, 0.02, 5.881], [2.946, 6.941, 5.53], [1.105, 5.249, 20.925], [8.156, 9.609, 19.081], [6.421, 9.194, 22.873], [8.208, 10.323, 17.178], [10.064, 3.116, 19.093], [6.418, 3.948, 22.874], [2.604, 10.34, 18.95], [8.171, 3.622, 24.685], [8.171, 8.873, 24.686], [4.669, 5.062, 23.168], [1.134, 0.004, 21.063], [2.432, 5.761, 14.454], [9.956, 1.577, 20.554], [9.919, 9.196, 22.869], [1.177, 1.179, 24.633], [8.169, 10.311, 23.16], [6.94, 1.402, 17.237], [2.928, 1.198, 20.488], [8.119, 3.958, 18.965], [9.923, 1.221, 22.678], [4.671, 1.179, 24.632], [2.917, 3.949, 22.875], [2.975, 2.76, 18.868], [10.055, 0.269, 19.011], [4.671, 10.31, 23.16], [6.37, 0.187, 18.92], [1.168, 3.62, 24.693], [0.772, 7.656, 17.931], [8.106, 0.103, 20.946], [6.42, 6.472, 22.683], [2.919, 7.726, 24.264], [6.139, 2.685, 18.792], [2.919, 2.473, 24.26], [4.648, 3.947, 19.432], [9.92, 2.475, 24.261], [6.358, 5.193, 19.034], [0.947, 9.26, 19.342], [1.165, 8.873, 24.687], [1.17, 5.06, 23.167], [9.995, 6.612, 20.592], [4.602, 2.589, 20.858], [2.922, 1.226, 22.672], [8.123, 3.098, 17.177], [1.394, 3.987, 19.294], [4.666, 3.62, 24.688], [6.355, 6.62, 20.464], [3.052, 6.63, 20.634], [9.923, 3.945, 22.874], [8.163, 1.183, 24.63], [5.882, 1.158, 15.759], [1.176, 6.432, 24.636], [1.168, 10.312, 23.159], [9.577, 8.418, 19.994], [2.924, 6.476, 22.68], [2.918, 9.2, 22.878], [9.919, 6.471, 22.683], [8.172, 6.431, 24.638], [3.089, 5.332, 19.121], [6.275, 1.364, 20.569], [6.418, 1.222, 22.674], [4.671, 8.869, 24.686], [6.421, 7.723, 24.265], [4.644, 0.102, 21.054], [1.289, 2.493, 20.771], [9.92, 7.728, 24.262], [8.21, 5.596, 20.99], [4.602, 7.72, 20.242], [6.418, 2.474, 24.258], [8.172, 5.061, 23.165], [4.67, 6.429, 24.642], [1.426, 7.768, 20.616], [4.718, 5.257, 21.078], [3.452, 4.879, 16.284], [7.85, 4.824, 14.764], [6.698, 8.808, 14.977], [8.364, 1.116, 12.983], [0.271, 1.787, 16.415], [8.067, 2.618, 20.498], [9.58, 5.719, 18.783], [2.638, 1.269, 12.684], [9.64, 6.412, 16.16], [7.109, 7.941, 19.247], [0.64, 8.222, 14.621], [4.566, 9.031, 18.107]]}, "structure_after_r2SCAN": {"cell_angstrom": [10.5, 10.5, 30.0], "elements": "O Si O Si O O O O O O Si O Si O O O O Si O Si O O O Si O O Si O O O O Si Si Si O O Si O Si O O O O O O O Si Si Si O Si O Si Si O Si O O O O Si O Si Si O O O O O O Si O O Hf O O O O O O O Hf O O Hf O O Hf Hf Hf Hf O O O O O Hf O O O O O Hf O Hf Hf Hf O Hf O Hf Hf O O O Hf O Hf Hf O O O O Hf O O O O O O Hf O O Hf O O Hf O O Hf Hf O O O Tl Cs Cs Tl Cs O O Tl O O Cs Tl", "tags": "100011000101101101011011100110011111000111001110001001111000010000000100112112122211122211122211212112212121122112112112212212222112221121122211111111111111", "positions_angstrom": [[1.002, 3.014, 10.454], [8.499, 0.38, 6.53], [6.005, 5.307, 8.123], [9.253, 5.872, 7.066], [4.649, 4.144, 10.166], [6.017, 0.014, 11.933], [2.183, 1.842, 8.311], [8.112, 10.235, 7.974], [0.698, 2.908, 6.391], [6.37, 9.111, 9.725], [9.8, 2.844, 7.238], [0.248, 5.638, 10.124], [0.96, 1.735, 9.424], [5.594, 0.103, 7.504], [1.836, 9.111, 11.952], [5.648, 2.49, 11.95], [1.512, 9.627, 7.98], [6.109, 8.952, 11.373], [10.091, 1.973, 8.574], [9.644, 6.84, 9.864], [7.205, 3.868, 9.777], [7.318, 10.379, 5.518], [6.43, 1.163, 9.696], [0.295, 4.324, 11.101], [3.843, 0.983, 10.716], [7.854, 5.862, 6.233], [1.434, 7.113, 6.216], [2.77, 6.673, 12.074], [2.855, 8.114, 9.86], [1.994, 0.681, 5.951], [9.397, 4.352, 7.604], [3.023, 8.118, 11.436], [5.388, 1.178, 10.973], [0.383, 9.564, 11.238], [9.939, 9.973, 12.422], [3.929, 4.4, 12.681], [5.011, 2.874, 6.316], [5.503, 6.865, 6.015], [4.252, 7.87, 6.023], [8.326, 6.284, 10.671], [10.277, 8.26, 10.362], [0.825, 0.363, 10.292], [9.069, 6.907, 8.329], [4.816, 9.271, 5.307], [7.167, 8.264, 12.313], [1.204, 4.633, 12.415], [7.84, 4.762, 10.975], [2.5, 8.381, 8.372], [2.096, 2.129, 6.707], [8.59, 2.023, 6.508], [2.577, 5.348, 12.981], [5.71, 4.23, 5.734], [5.738, 3.947, 8.999], [-0.684, 4.87, 17.21], [9.216, 4.035, 11.533], [5.162, 4.018, 11.722], [0.369, 3.571, 17.222], [1.685, 7.072, 7.836], [0.053, 6.23, 6.098], [9.991, 10.393, 6.224], [1.025, 9.971, 6.45], [6.55, 4.877, 12.021], [6.66, 10.376, 8.686], [6.28, 5.552, 6.522], [3.852, 8.416, 7.49], [5.303, 1.534, 5.434], [3.381, 3.003, 6.282], [5.571, 2.79, 7.86], [1.128, 8.597, 5.621], [4.561, 8.462, 11.718], [5.718, 0.02, 5.881], [2.946, 6.941, 5.53], [0.412, 3.831, 20.686], [7.452, 8.182, 18.847], [5.716, 7.76, 22.66], [7.464, 8.886, 16.925], [9.369, 1.722, 18.922], [5.714, 2.513, 22.661], [1.879, 8.926, 18.746], [7.467, 2.187, 24.472], [7.466, 7.438, 24.473], [3.964, 3.628, 22.955], [0.424, -1.407, 20.859], [2.505, 5.636, 14.531], [9.269, 0.152, 20.351], [9.215, 7.761, 22.657], [0.473, -0.255, 24.42], [7.465, 8.876, 22.947], [6.249, 0.009, 17.027], [2.226, -0.233, 20.275], [7.436, 2.536, 18.806], [9.218, -0.213, 22.466], [3.967, -0.255, 24.419], [2.213, 2.514, 22.662], [2.285, 1.34, 18.642], [9.346, -1.148, 18.793], [3.967, 8.875, 22.948], [5.68, -1.223, 18.704], [0.464, 2.185, 24.48], [0.054, 6.251, 17.776], [7.392, -1.342, 20.731], [5.716, 5.037, 22.47], [2.215, 6.291, 24.052], [5.494, 1.278, 18.627], [2.215, 1.038, 24.047], [3.958, 2.499, 19.218], [9.216, 1.041, 24.048], [5.644, 3.785, 18.796], [0.244, 7.831, 19.15], [0.461, 7.438, 24.474], [0.465, 3.626, 22.954], [9.294, 5.196, 20.368], [3.901, 1.146, 20.648], [2.218, -0.209, 22.46], [7.451, 1.693, 17.0], [0.718, 2.573, 19.068], [3.961, 2.185, 24.476], [5.648, 5.177, 20.252], [2.346, 5.193, 20.427], [9.219, 2.51, 22.661], [7.458, -0.252, 24.417], [5.126, -0.124, 15.578], [0.472, 4.998, 24.424], [0.464, 8.877, 22.946], [8.874, 7.007, 19.817], [2.22, 5.041, 22.467], [2.214, 7.766, 22.665], [9.215, 5.037, 22.47], [7.467, 4.997, 24.425], [2.415, 3.92, 18.881], [5.591, -0.075, 20.371], [5.714, -0.212, 22.461], [3.967, 7.435, 24.473], [5.716, 6.289, 24.052], [3.944, -1.335, 20.833], [0.607, 1.082, 20.554], [9.216, 6.293, 24.049], [7.514, 4.141, 20.76], [3.906, 6.279, 20.09], [5.714, 1.04, 24.045], [7.467, 3.627, 22.952], [3.966, 4.994, 24.429], [0.735, 6.348, 20.423], [4.013, 3.798, 20.86], [2.613, 3.751, 16.073], [6.751, 3.692, 15.052], [5.354, 7.626, 14.578], [7.903, 0.24, 13.445], [-0.266, 0.2, 16.347], [7.384, 1.186, 20.336], [8.843, 4.336, 18.538], [2.603, 1.238, 12.649], [8.97, 5.068, 15.9], [6.407, 6.518, 19.071], [-1.011, 7.056, 13.777], [3.892, 7.571, 17.972]]}, "run_times": ["melt and quench of 2 cells with the learned potential PET-MAD, 64 runs (156 atoms): 1,880 to 4,487 s each on 4 vCPUs (AMD EPYC, Intel Xeon).", "r²SCAN relaxation, 124 runs (156 atoms): 123 to 1,184 s each on 16 vCPUs (AMD EPYC, Intel Xeon).", "HSE06 single point, 4 runs (156 atoms): 455 to 1,571 s each on 16 vCPUs (AMD EPYC, Intel Xeon)."]}